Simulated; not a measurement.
{"formula": "BaCu5Al2", "space_group": "Immm", "property": "electric field gradients and quadrupole couplings", "method": {"name": "r²SCAN", "program": "dft", "known_error": "In our tests on 74 crystals, 83 quadrupole couplings of various elements lay typically 10% from the measured ones, and within 25% four times in five, though small ones can be far off."}, "notes": ["The gradients are for atoms at rest. Vzz is the tensor's principal value of largest size. A coupling is the size of eQVzz/h, for the isotope's tabulated quadrupole moment Q (Stone, IAEA, INDC(NDS)-0833, 2021). A site's number counts its element's sites in the structure's order."], "caution": "Some of these results are doubtful; see the notes after them.", "values": {"sites": {"Ba": {"Vzz_1e21_V_per_m2": -4.4, "asymmetry": 0.18, "isotope": "137Ba", "quadrupole_coupling_size_MHz": 25.1, "highest_NQR_line_MHz": 12.6}, "Cu1": {"Vzz_1e21_V_per_m2": 3.86, "asymmetry": 0.26, "Vzz_axis": "along b", "isotope": "63Cu", "quadrupole_coupling_size_MHz": 20.6, "highest_NQR_line_MHz": 10.4}, "Cu2": {"Vzz_1e21_V_per_m2": -1.97, "asymmetry": 0.08, "Vzz_axis": "at 16° to its shortest bond (to Cu)", "isotope": "63Cu", "quadrupole_coupling_size_MHz": 10.5, "highest_NQR_line_MHz": 5.24}, "Al": {"Vzz_1e21_V_per_m2": -2.37, "asymmetry": 0.1, "isotope": "27Al", "quadrupole_coupling_size_MHz": 8.41, "highest_NQR_line_MHz": 2.52}}}, "structure": {"cell": {"a": 4.082, "b": 6.675, "c": 10.233}, "sites": [["Ba", "2a", 0, 0, 0], ["Cu", "2d", 0.5, 0, 0.5], ["Cu", "8l", 0, 0.1771, 0.3666], ["Al", "4j", 0.5, 0, 0.2635]], "relaxed_in": "r²SCAN", "starting_structure": "a guess, made by putting other elements into a known structure and scaling its cell"}, "ground_state": {"method": "r²SCAN", "program": "dft", "energy_above_hull_meV_per_atom": 219, "magnetic_order": "none"}, "notes_on_the_results": {"notes": ["By Löwdin's projections, Cu1's d orbitals hold 9.76 electrons, and dxy + dx²−y² − (dxz + dyz)/2 − dz² is −0.04, with z along the axis of Vzz; Cu2's d orbitals hold 9.75 electrons, and dxy + dx²−y² − (dxz + dyz)/2 − dz² is +0.02, with z along the axis of Vzz. These counts move charge from anions to cations, so they compare only between sites with like neighbours, and to about 0.03 electron. A positive imbalance makes Vzz more positive, but uneven p orbitals, which aren't counted, often outweigh it.", "At Ba and Al, a coarser mesh of k-points may change the gradient by up to a quarter, or by 0.04 × 10²¹ V/m² where it is small."]}, "run_times": {"this_property": ["r²SCAN single point with electric field gradients, 2 runs (8 atoms): 21 s (1,536 k-points) and 23 s (2,880 k-points) on 16 vCPUs (Intel Xeon).", "r²SCAN single point (8 atoms, 648 k-points): 47 s on 4 vCPUs (Intel Xeon).", "Together these used 15 vCPU-minutes."]}}